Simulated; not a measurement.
{"formula": "PbCO3", "space_group": "Pnma", "property": "relaxed structure and ground state", "method": {"name": "PBEsol", "program": "dft", "in_general": "The crystal is relaxed with density functional theory in a plane-wave PAW code, using PBEsol, a GGA functional, with spin. DFT starts from a learned potential's guess (PET-MAD or PET-OMat) where that lies near the starting structure, and from the starting structure too where the guess goes far. A few collinear magnetic orders are tried wherever a moment survives, and the relaxation keeps the starting symmetry unless such an order lowers it. All this is at 0 K, for perfectly ordered crystals, without zero-point energy, spin–orbit coupling, a Hubbard U or long-range dispersion forces.", "caveats": ["Spin–orbit coupling, which is left out, may narrow this gap. In our tests on 186 insulators with lead, pooled over methods from PBE and r²SCAN to hybrids and G₀W₀, it took 0.3 eV off the gap in the median, and up to 1.4."]}, "values": {"volume_Å3_per_atom": 13.32, "density_g_per_cm3": 6.66, "formation_energy_eV_per_atom": -1.442, "band_gap_eV": 3.27, "least_direct_gap_eV": 3.36, "magnetic_order": "none"}, "structure": {"cell": {"a": 6.086, "b": 5.159, "c": 8.487}, "sites": [["Pb", "4c", 0.2464, 0.25, 0.0829], ["C", "4c", 0.0878, 0.25, 0.7397], ["O", "4c", 0.0966, 0.25, 0.5875], ["O", "8d", 0.0902, 0.0331, 0.816]], "relaxed_in": "PBEsol", "starting_structure": "a measured one from the Crystallography Open Database", "before_relaxation": {"space_group": "Pnma", "cell": {"a": 6.141, "b": 5.179, "c": 8.492}, "sites": [["Pb", "4c", 0.2456, 0.25, 0.083], ["C", "4c", 0.0872, 0.25, 0.7378], ["O", "4c", 0.0965, 0.25, 0.587], ["O", "8d", 0.0889, 0.0356, 0.814]]}}, "measured": ["Measured at an unlisted temperature: a = 6.141 Å, b = 5.179 Å and c = 8.492 Å (Chevrier et al., Zeitschrift für Kristallographie, 1992; COD 9008411). The relaxed volume is 1.3% smaller. In the measured cell, the relaxed fractional coordinates put every atom within 0.03 Å of its measured place."], "notes_on_the_results": {"notes": ["Relaxed PbCO₃: space group Pnma, 20 atoms in the primitive cell, 13.32 Å³ per atom, 6.66 g/cm³", "Neighbours: Pb has 9 O at 2.58 to 2.75 Å. C has 3 O at 1.29 Å. O1 has 1 C at 1.29 Å and 3 Pb (1 at 2.58 and 2 at 2.75 Å). O2 has 1 C at 1.29 Å and 3 Pb (1 at 2.65, 1 at 2.66 and 1 at 2.70 Å). The shortest Pb–C distance is 3.07 Å.", "Formation energy: −1.442 eV per atom, from fcc Pb (space group Fm-3m), graphite (space group P6_3/mmc) and O₂ molecules.", "Magnetism: no moments survive from a start with parallel spins.", "Band gap (PBEsol): 3.27 eV, indirect, from a point near k = (0, 0.26, 0) to Γ. The least direct gap is 3.36 eV, at Γ. Spin–orbit coupling, which is left out, may narrow this gap. In our tests on 186 insulators with lead, pooled over methods from PBE and r²SCAN to hybrids and G₀W₀, it took 0.3 eV off the gap in the median, and up to 1.4. Here k is in the reciprocal axes of the conventional cell."]}, "run_times": {"this_calculation": ["PBEsol single point (20 atoms, 36 k-points, spin-polarised): 10 s on 4 vCPUs (Intel Xeon).", "PBEsol relaxation (20 atoms, 36 k-points, 9 steps): 21 s on 4 vCPUs (Intel Xeon).", "PBEsol relaxation (20 atoms, 150 k-points, 2 steps): 5 s on 16 vCPUs (AMD EPYC).", "PBEsol single point with band energies (20 atoms, 36 k-points, bands at 71 k-points): 9 s on 16 vCPUs (AMD EPYC).", "PBEsol single point with band energies (20 atoms, 36 k-points, bands at 21 k-points): 12 s on 4 vCPUs (Intel Xeon).", "Together these used 6.6 vCPU-minutes."]}}